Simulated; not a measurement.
{"material": "amorphous Si₁₂Te₈₂Se₆", "family": "infrared chalcogenide glasses", "design": {"base": "Te", "second": "Si", "second_percent": 12, "third": "Se", "third_percent": 6, "fourth": null, "fourth_percent": 0}, "nominal_atomic_percent": {"Se": 6.0, "Si": 12.0, "Te": 82.0}, "method": "One cell of this glass, which learned potentials quenched from the melt and DFT then relaxed. One cell's values scatter about the glass's. The melts were cooled under a load, which was chosen to bring six trial glasses near their measured densities. So fast a quench leaves more disorder than a real glass has, and the composition may really crystallise or unmix. VASP then calculated the cells in r²SCAN+rVV10 at one k-point, without spin. A learned potential proposes how the ions follow a strain or a field, and directions in which it slides are pinned. That can leave one cell's modulus a fifth too high. The moduli are Voigt's averages, an upper bound. Neighbours are counted within 0.4 Å of the sum of their covalent radii but not across four-membered rings, and their means are over the atoms. The mean bond length averages each kind of bond's median. The formation energy is from the elements' crystals and molecules, with no correction. The electrons' responses are plain r²SCAN's. The spectrum is of independent electrons on a finer mesh, with the empty bands raised by HSE06's shift. Tauc's line is fitted where α is 100,000 to 400,000 per cm. The index is at 1550 nm, from that spectrum alone. The index leaves out the defects' absorption, below the Tauc gap or under 0.25 eV in r²SCAN. A nearly gapless cell's index can be a fifth from the others'.", "check_against_measurements": {"summary": "Against measurements on chalcogenide films and glasses, this method's mean error, and its root-mean-square error in a change, were: density 3% low and 4% (32 cases, and 1 with no value); Young's modulus 14% low and 20% (32 cases); index 7% high and 11% (18 cases); dielectric constant κ 4% high and 24% (8 cases, and 2 with no value); Tauc gap 22% low and 29% (27 cases). Over amorphous materials of all sorts, they were 1% high and 2% for 50 bond lengths, and 1% high and 13% for 53 coordination numbers. Between like materials the Tauc gap did no better than predicting no change. There were too few cases to judge dielectric constant κ. No formation energy or thermal conductivity was compared.", "properties": {"density": {"bar": "met", "least_change_taken_as_resolved": "10%"}, "Young's modulus": {"bar": "missed, with an error in a change of 20%, against a bar of 13% and 44% for predicting no change", "least_change_taken_as_resolved": "22%"}, "refractive index": {"bar": "missed, with an error in a change of 11%, against a bar of 3.5% and 22% for predicting no change", "least_change_taken_as_resolved": "13%"}, "mean bond length": {"bar": "missed, with an error in a change of 2.7% among films, against a bar of 2% and 22% for predicting no change", "least_change_taken_as_resolved": "4%"}, "mean coordination number": {"bar": "missed, with an error in a change of 13% (15% among films), against a bar of 10% and 69% for predicting no change", "least_change_taken_as_resolved": "17%"}}, "failed": {"Tauc gap, between like materials": "an error in a change of 29%, against a bar of 9% and 24% for predicting no change"}}, "atoms_in_the_cell": {"Se": 6, "Si": 12, "Te": 82}, "density_g_per_cm3": 5.223, "youngs_modulus_gpa": 18.251, "mean_coordination": 2.36, "mean_bond_length_angstrom": 2.688, "formation_energy_ev_per_atom": 0.051, "refractive_index": 4.143, "tauc_gap_ev": 0.747, "bulk_modulus_gpa": 15.416, "shear_modulus_gpa": 7.005, "hse06_gap_between_levels_at_gamma_ev": 0.306, "failures": ["It gave no response to a field. Its gap in r²SCAN is under 0.25 eV, which is too narrow for a finite field."], "structure_from_the_learned_potential": {"cubic_cell_side_angstrom": 15.153, "positions_angstrom": {"Se": [[13.346, 10.57, 2.883], [3.979, 12.252, 4.559], [4.208, 10.744, 1.407], [7.164, 10.498, 3.864], [0.967, 12.521, 2.322], [14.565, 14.511, 11.22]], "Si": [[5.576, 11.841, 2.947], [0.519, 11.643, 0.233], [2.063, 8.385, 8.862], [14.98, 8.996, 2.481], [12.157, 8.713, 3.544], [2.652, 11.137, 3.065], [2.267, 11.933, 8.058], [14.919, 14.02, 13.435], [14.804, 1.542, 11.898], [9.138, 13.27, 11.572], [8.777, 10.685, 2.206], [10.767, 1.328, 11.374]], "Te": [[10.682, 14.392, 9.911], [9.357, 10.93, 8.18], [12.194, 11.536, 10.907], [1.749, 2.829, 11.201], [13.649, 6.2, 7.129], [6.8, 8.253, 7.922], [8.172, 1.969, 1.7], [3.54, 9.842, 7.404], [10.805, 7.543, 9.387], [11.508, 4.478, 0.037], [1.668, 9.106, 4.192], [0.861, 9.167, 0.184], [8.838, 6.192, 5.666], [4.923, 6.57, 6.738], [1.819, 5.325, 1.385], [2.905, 2.538, 4.571], [0.831, 12.653, 6.122], [9.441, 10.752, 11.328], [2.907, 6.03, 8.694], [10.305, 11.058, 5.485], [3.548, 0.632, 6.939], [7.298, 1.16, 14.298], [5.114, 2.99, 9.317], [13.391, 12.504, 14.769], [10.237, 12.758, 2.331], [9.033, 14.0, 4.602], [13.733, 12.511, 7.776], [1.905, 12.647, 13.538], [6.9, 14.434, 11.302], [6.768, 3.912, 7.339], [5.746, 5.003, 0.096], [10.943, 4.756, 4.617], [9.218, 2.463, 7.796], [5.259, 5.314, 11.032], [11.979, 8.977, 14.296], [3.202, 5.688, 14.123], [6.769, 12.015, 8.041], [14.8, 8.645, 8.122], [7.253, 4.787, 12.903], [4.381, 1.354, 14.585], [14.895, 0.719, 7.765], [9.844, 2.189, 4.723], [6.749, 8.086, 0.145], [5.05, 8.531, 13.034], [14.578, 4.596, 14.405], [11.677, 13.7, 6.078], [5.337, 4.212, 3.681], [0.935, 3.224, 7.807], [12.855, 0.499, 2.17], [13.276, 9.19, 11.902], [2.255, 9.272, 11.216], [7.711, 14.756, 7.544], [9.897, 13.35, 13.947], [13.709, 6.859, 2.83], [6.53, 13.93, 1.949], [8.667, 2.528, 10.68], [2.002, 0.585, 2.887], [8.162, 6.683, 9.743], [0.264, 6.593, 12.744], [11.264, 5.879, 11.541], [12.8, 2.775, 10.901], [7.038, 6.573, 3.65], [3.58, 6.372, 3.313], [5.54, 12.354, 12.519], [7.684, 10.79, 15.118], [5.92, 0.154, 5.533], [0.648, 11.316, 9.93], [14.602, 0.707, 4.26], [0.183, 4.702, 5.552], [12.988, 3.27, 2.069], [11.852, 8.771, 6.029], [0.158, 5.201, 10.308], [6.274, 10.113, 11.006], [12.41, 1.428, 6.481], [3.588, 0.562, 12.023], [3.917, 13.642, 8.925], [8.898, 4.565, 1.248], [15.016, 1.2, 14.366], [4.179, 13.834, 0.377], [9.874, 7.229, 13.478], [10.044, 8.455, 2.174], [10.535, 0.936, 13.903]]}}, "structure_relaxed_by_dft": {"cubic_cell_side_angstrom": 15.304, "positions_angstrom": {"Se": [[13.529, 10.69, 2.935], [4.001, 12.31, 4.63], [4.276, 10.94, 1.406], [7.249, 10.708, 3.827], [0.98, 12.605, 2.335], [14.811, 14.615, 11.353]], "Si": [[5.596, 12.037, 2.988], [0.555, 11.727, 0.24], [2.009, 8.354, 8.825], [15.152, 9.1, 2.518], [12.27, 8.878, 3.585], [2.701, 11.258, 3.074], [2.198, 12.027, 8.335], [15.185, 14.189, 13.584], [15.003, 1.529, 11.966], [9.177, 13.45, 11.928], [8.903, 10.924, 2.2], [10.934, 1.378, 11.609]], "Te": [[10.77, 14.543, 10.259], [9.553, 10.971, 8.416], [12.301, 11.762, 11.242], [1.822, 2.801, 11.243], [13.733, 6.153, 7.115], [6.972, 8.325, 7.855], [8.061, 2.113, 1.711], [3.474, 9.994, 7.512], [10.858, 7.573, 9.393], [11.788, 4.733, 0.188], [1.713, 9.239, 4.211], [0.868, 9.242, 0.197], [8.935, 6.201, 5.49], [5.134, 6.601, 6.687], [1.788, 5.454, 1.242], [2.842, 2.474, 4.687], [0.65, 12.981, 6.546], [9.507, 10.936, 11.463], [2.983, 6.027, 8.573], [10.324, 11.112, 5.596], [3.697, 0.48, 7.204], [7.413, 1.29, 14.49], [5.239, 3.107, 9.326], [13.617, 12.684, 14.905], [10.447, 12.949, 2.472], [9.241, 14.108, 4.752], [13.704, 12.418, 8.211], [1.973, 12.729, 13.706], [6.969, 14.628, 11.524], [7.041, 3.988, 7.45], [5.634, 5.483, 15.211], [11.049, 4.713, 4.645], [9.417, 2.447, 8.004], [5.292, 5.444, 10.992], [12.075, 9.079, 14.465], [3.068, 5.921, 14.044], [7.028, 12.103, 8.205], [14.913, 8.6, 8.004], [7.15, 4.708, 12.96], [4.4, 1.382, 14.654], [15.058, 0.599, 7.826], [10.081, 2.068, 4.891], [6.872, 8.342, 15.218], [5.102, 8.899, 13.107], [14.5, 4.646, 14.41], [11.761, 13.66, 6.297], [5.021, 3.946, 3.717], [0.957, 3.069, 7.748], [12.96, 0.525, 2.014], [13.394, 9.342, 12.089], [2.235, 9.143, 11.232], [7.873, 14.894, 7.809], [9.835, 13.533, 14.383], [13.837, 6.995, 2.89], [6.424, 14.271, 2.19], [8.868, 2.638, 10.861], [2.135, 0.446, 2.925], [8.16, 6.87, 9.908], [0.162, 6.606, 12.755], [11.437, 5.983, 11.572], [12.992, 2.757, 10.972], [7.271, 6.202, 3.176], [3.556, 6.281, 3.187], [5.599, 12.489, 12.65], [7.808, 11.162, 15.258], [6.034, 15.185, 5.778], [0.583, 11.217, 10.16], [14.81, 0.573, 4.025], [0.143, 4.661, 5.564], [13.134, 3.311, 2.153], [11.932, 8.869, 6.077], [0.231, 5.261, 10.301], [6.358, 10.351, 10.985], [12.524, 1.283, 6.282], [3.54, 0.531, 12.101], [3.819, 13.783, 9.216], [8.839, 4.764, 1.311], [15.223, 1.251, 14.46], [4.281, 14.034, 0.332], [10.049, 7.294, 13.546], [10.155, 8.681, 2.181], [10.7, 0.997, 14.109]]}}, "run_times": ["melt and quench on a learned NEP in LAMMPS, and an anneal on PET-MAD-S 1.6, 6 runs (100 atoms): 903 to 981 s each on 4 vCPUs (AMD EPYC).", "r²SCAN+rVV10 relaxation in VASP, 6 runs (100 atoms): 1,102 to 2,819 s each on 16 vCPUs (AMD EPYC, Intel Xeon).", "a step, with no result, 4 runs: 93 to 8,728 s each on 16 vCPUs (AMD EPYC).", "r²SCAN+rVV10 elastic constants in VASP, 5 runs (100 atoms): 913 to 1,365 s each on 16 vCPUs (AMD EPYC, Intel Xeon).", "HSE06 levels in VASP, 4 runs (100 atoms): 175 to 467 s each on 16 vCPUs (AMD EPYC).", "r²SCAN optical spectrum in VASP, 4 runs (100 atoms): 517 to 647 s each on 16 vCPUs (AMD EPYC, Intel Xeon)."]}